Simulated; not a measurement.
{"formula": "La2Cu2GeSi", "space_group": "P-6m2", "property": "relaxed structure and formation energy", "method": {"name": "r²SCAN", "program": "dft", "known_error": "On alloys and other crystals with few anions or none in our tests, it missed measured formation enthalpies by 0.05 eV per atom and volumes by 1.5% on average. Its competing phases and elements may have used any of our builds. Put on one zero, their energies agreed within 0.13 meV per atom in nine of ten, but about one magnetic run in fifty ended in another state."}, "notes": ["A learned potential took the relaxation's first steps, and DFT finished it. No distortion of lower symmetry was looked for, except any that an order of spins or orbitals brings, so the crystal may be unstable against one.", "The hull is built from a list of measured and predicted phases of these elements, in the same method. Most of those were relaxed by a learned potential and then loosely by DFT, which in a few left the potential's cell as it was.", "In our tests the cohesive energies of 22 transition metals missed by 0.4 eV per atom on average, and a compound carries its elements' errors in proportion.", "The states at the Fermi level are averaged over about 0.1 eV.", "A label such as Cu1 counts that element's sites, in the structure's order.", "The formation energy is relative to double hcp La, fcc Cu, diamond Ge and diamond Si.", "Our list of phases has no other structure of this formula, so none was compared."], "values": {"formation_energy_eV_per_atom": -0.705, "energy_above_hull_meV_per_atom": 2, "cohesive_energy_eV_per_atom": 4.74, "band_gap_eV": 0.0, "states_at_fermi_level_per_eV_per_atom": 0.24, "unenhanced_sommerfeld_coefficient_mJ_per_K2_per_mol_of_atoms": 0.57, "density_g_per_cm3": 6.42, "volume_Å3_per_atom": 21.79, "magnetic_order": "none", "dimensions_of_bonding": 3, "is_polar": false, "nearest_neighbours_Å": {"Cu–Ge": 2.46, "Cu–Si": 2.46, "La–Cu": 3.21}, "neighbours": {"La": "6 Cu (3 at 3.21 and 3 at 3.23 Å), 3 Si at 3.21 Å and 3 Ge at 3.23 Å", "Cu1": "3 Si at 2.46 Å and 6 La at 3.21 Å", "Cu2": "3 Ge at 2.46 Å and 6 La at 3.23 Å", "Ge": "3 Cu at 2.46 Å and 6 La at 3.23 Å", "Si": "3 Cu at 2.46 Å and 6 La at 3.21 Å"}, "lowest_mixture_of_other_formulas": [{"formula": "LaCuGe", "space_group": "P6_3/mmc", "share_of_atoms": 0.5, "formation_energy_eV_per_atom": -0.743, "structure_is_by_analogy": true}, {"formula": "LaCuSi", "space_group": "P6_3/mmc", "share_of_atoms": 0.5, "formation_energy_eV_per_atom": -0.669, "structure_is_from": "the Materials Project"}], "energy_above_that_mixture_meV_per_atom": 2}, "structure": {"cell": {"a": 4.265, "c": 8.297}, "sites": [["La", "2g", 0, 0, 0.2489], ["Cu", "1c", "1/3", "2/3", 0], ["Cu", "1f", "2/3", "1/3", 0.5], ["Ge", "1d", "1/3", "2/3", 0.5], ["Si", "1e", "2/3", "1/3", 0]], "relaxed_in": "r²SCAN", "before_relaxation": {"source": "a calculated one from the Open Quantum Materials Database", "space_group": "P-6m2", "cell": {"a": 4.307, "c": 8.124}, "sites": [["La", "2g", 0, 0, 0.2495], ["Cu", "1c", "1/3", "2/3", 0], ["Cu", "1f", "2/3", "1/3", 0.5], ["Ge", "1d", "1/3", "2/3", 0.5], ["Si", "1e", "2/3", "1/3", 0]]}}, "notes_on_the_results": {"notes": ["The relaxed crystal is itself among the listed phases, one from OQMD.", "No lower state came from starting with parallel spins.", "Its electrons could fill whole bands, but these overlap the next by at least 0.88 eV."]}, "run_times": {"relaxation_and_ground_state": ["The learned potential PET-MAD, first guess at the structure, which DFT may not use (6 atoms): 19 s on 4 vCPUs (Intel Xeon).", "r²SCAN single point, 5 runs (6 atoms): from 8 s (320 k-points, light settings) to 18 s (864 k-points) on 4 vCPUs (AMD EPYC), summing to 63 s.", "r²SCAN relaxation (6 atoms, 405 k-points, 4 steps): 19 s on 4 vCPUs (AMD EPYC).", "r²SCAN single point with band energies (6 atoms, 405 k-points, bands at 158 k-points): 22 s on 4 vCPUs (AMD EPYC).", "Together these used 8.2 vCPU-minutes."]}}